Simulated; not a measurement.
{"formula": "WGe2", "space_group": "Pnma", "property": "pair of antisites", "of": {"defect": "Ge and W on each other's sites", "charge": 0}, "method": {"name": "r²SCAN supercell, relaxed in a fixed cell", "program": "dft", "known_error": "It wasn't checked against measurement; in our tests larger cells changed it by up to 0.52 eV, and may change it by more where the two atoms aren't neighbours or leave their sites."}, "notes": ["Two nearby atoms of unlike elements, from among Ge and W, were exchanged in a supercell of 48 atoms that repeats every 9.4 Å, and all atoms were relaxed in the fixed cell.", "An element's sites are numbered in the order in which the structure lists them.", "The values leave out spin–orbit coupling."], "caution": "The crystal's structure or ground state is in some doubt; see the notes after the results.", "values": {"energy_to_exchange_two_nearby_atoms_eV": 3.88}, "structure": {"cell": {"a": 6.377, "b": 3.466, "c": 8.539}, "sites": [["W", "4c", 0.2486, 0.25, 0.1706], ["Ge", "4c", 0.0645, 0.25, 0.8685], ["Ge", "4c", 0.1337, 0.25, 0.4598]], "relaxed_in": "r²SCAN", "starting_structure": "a calculated one from the Materials Project"}, "ground_state": {"method": "r²SCAN", "program": "dft", "energy_above_hull_meV_per_atom": 69, "magnetic_order": "none"}, "notes_on_the_results": {"notes": ["The cheapest pair is Ge2–W (2.61 Å), whose exchange takes 3.88 eV.", "The mean distance to the atoms that were nearest to each site goes from 2.62 to 2.75 Å with W on Ge2's site (3 W and 5 Ge, which end at 2.51 to 3.39 Å) and from 2.67 to 2.77 Å with Ge on W's site (8 Ge and 1 W, which end at 2.42 to 3.13 Å). Those atoms are each site's nearest before the swap, and needn't be so afterwards. The distances that shorten by 0.4 Å or more, to under 3.6 Å, are 1 Ge–W from 3.11 to 2.54 Å, 2 Ge–W from 3.47 to 3.02 Å and 1 W–W from 4.08 to 3.56 Å. In all, 1 Ge and 1 W move by 0.7 to 0.8 Å.", "A learned potential (PET-OMat) gave DFT its first guesses, and found no other low minimum by pushing the atoms around this pair, leaving aside any in which it goes back. Also relaxed: Ge2–W (2.58 Å), 0.47 eV higher; Ge1–W (2.66 Å), 0.85 eV higher. That comparison is only on the relaxation's coarser k-points. Further pairs were relaxed only with that potential, which puts Ge1–W (2.70 Å), Ge2–W (2.70 Å) and Ge1–W (2.83 Å) higher, though it can misrank them.", "The remaining notes are on the crystal's structure and ground state.", "Learned potentials relaxed some other structures of this formula and put them higher, and DFT didn't calculate them, so one may still be lower."]}, "run_times": {"this_property": ["The learned potential PET-OMat, relaxations of a supercell with an antisite pair (48 atoms, 6 defect positions): 23 s on 16 vCPUs (Intel Xeon).", "r²SCAN relaxation in a fixed cell, 4 runs (48 atoms, 3×3×3 k-mesh): from 72 s (5 steps) to 1.8 min (6 steps) on 16 vCPUs (AMD EPYC), summing to 6.0 min.", "r²SCAN single point, 8 runs: from 17 s (12 atoms, 864 k-points) to 4.2 min (48 atoms, 6×6×6 k-mesh) on 16 vCPUs, summing to 16 min.", "r²SCAN single point (12 atoms, 108 k-points): 9 s on 4 vCPUs (AMD EPYC).", "Together these used 6.0 vCPU-hours.", "Its runs, timed or not, include those on the perfect crystal."]}}